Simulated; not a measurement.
{"formula": "NbCo2B2", "space_group": "I4/mmm", "property": "electric field gradients and quadrupole couplings", "method": {"name": "r²SCAN", "program": "dft", "known_error": "In our tests on 74 crystals, 83 quadrupole couplings of various elements lay typically 10% from the measured ones, and within 25% four times in five, though small ones can be far off."}, "notes": ["The gradients are for atoms at rest. Vzz is the tensor's principal value of largest size. A coupling is the size of eQVzz/h, for the isotope's tabulated quadrupole moment Q (Stone, IAEA, INDC(NDS)-0833, 2021).", "The remaining notes are on the crystal's structure and ground state.", "r²SCAN puts the magnetic metals Cr, Fe and Co too low in energy beside many of their compounds, so one that has been made can seem unstable, most of all where that element is among its competing phases."], "caution": "Some of these results are doubtful; see the notes after them.", "structure": {"cell": {"a": 3.363, "c": 8.439}, "sites": [["Nb", "2a", 0, 0, 0], ["Co", "4d", 0, 0.5, 0.25], ["B", "4e", 0, 0, 0.3902]], "relaxed_in": "r²SCAN", "starting_structure": "a calculated one from the Open Quantum Materials Database"}, "values": {"sites": {"Nb": {"Vzz_1e21_V_per_m2": -7.57, "asymmetry": 0.0, "isotope": "93Nb", "quadrupole_coupling_size_MHz": 58.6, "highest_NQR_line_MHz": 9.76}, "Co": {"Vzz_1e21_V_per_m2": 2.55, "asymmetry": 0.0, "isotope": "59Co", "quadrupole_coupling_size_MHz": 25.9, "highest_NQR_line_MHz": 5.56}, "B": {"Vzz_1e21_V_per_m2": 0.01}}}, "ground_state": {"method": "r²SCAN", "program": "dft", "energy_above_hull_meV_per_atom": 16, "magnetic_order": "none"}, "notes_on_the_results": {"notes": ["By Löwdin's projections, B's p orbital along the axis of Vzz holds 0.91 electrons, and the two across it 0.95 each on average. These counts move charge from anions to cations, so they compare only between sites with like neighbours, and to about 0.03 electron. In our tests an imbalance of under 0.2 electron followed the gradient poorly.", "At Nb and Co, a coarser mesh of k-points may change the gradient by up to a quarter, or by 0.04 × 10²¹ V/m² where it is small.", "At B the asymmetry comes out as 0.00, with Vzz along c (towards a neighbouring B), and 11B's coupling and highest NQR line as 0.0097 and 0.0048 MHz. Only Vzz is given as a value, and it shows only that the gradient is near zero, since in a metal so small a one may be mostly the k-mesh's noise."]}, "run_times": {"this_property": ["r²SCAN single point with electric field gradients, 2 runs (5 atoms): 17 s (4,000 k-points) and 20 s (9,000 k-points) on 4 vCPUs (AMD EPYC).", "r²SCAN single point (5 atoms, 1,944 k-points): 9 s on 4 vCPUs (AMD EPYC).", "Together these used 3.1 vCPU-minutes."]}}